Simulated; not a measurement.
{"material": "amorphous La₂O₃", "defect": "P in place of La", "method": "These results are calculated by density functional theory, in the hybrid HSE06 unless a key names another functional. The film is modelled by 6 periodic cells, with no surface, which were chosen from 9 for a low energy and a wide gap. First the learned potential PET-MAD-S 1.6 quenched them from the melt at about 400 K/ps, with springs to keep hot anions from pairing. r²SCAN then aged each by keeping whichever of over 100 local disturbances lowered it, and r²SCAN+rVV10 relaxed it to zero stress. Plain r²SCAN then relaxed its atoms once more. Each site is a random La atom of a cell. The film only relaxes about the defect, and isn't melted or annealed with it, so an impurity that was there during growth may be bonded otherwise. Our plane-wave PAW DFT code relaxed each charge at fixed volume and spin, first in r²SCAN (500 eV) from distorted starts and from the neighbouring charges' structures, and then in HSE06 (450 eV) from the best of those, at Γ. Spin–orbit coupling and zero-point motion are left out. Charged cells have Kumagai and Oba's correction, and vertical levels that of Gake et al., both in our own code, with the film's dielectric constants from perturbation theory in r²SCAN, at Γ in one to three of its cells.", "known_error": "In our tests, mostly on vacancies, H and main-group guests in oxides and nitrides, a site's thermodynamic level in HSE06 moved by 0.05 eV in VASP at the same structures (root mean square), by 0.2 in a cell four times as large, and by 0.2 with 60% more starts, which moved a mean of six sites by 0.1. Most hardly moved, and a few by 1 eV or more. Those starts moved HSE06's vertical levels by 0.4 eV, and formation energies in both HSE06 and r²SCAN by 0.2, apart from two sites in Si₃N₄. Where we compared them, HSE06's gaps of such cells lay from about 1.5 eV under measured ones (SiO₂ and AlN) to about 1 over (Nb₂O₅), so whether a level near an edge is in a real film's gap isn't settled.", "check_against_measurements": "In HSE06, eleven vertical levels in amorphous oxides were 0.9 eV from measured absorption, photoemission and detrapping energies (root mean square), which misses our bar of 0.6, though an absorption also has the attraction that these leave out. The error in a change was 1.2 eV, against 2.1 for predicting none. HSE06's thermodynamic levels in two silicate glasses failed against redox potentials in melts: under 80% of pairs were in order, and changes were worse than predicting none. A melt compensates each charge and these cells don't, and the errors follow the defect's charge, by about 1 eV for each unit.", "definitions": "A level is the Fermi level at which two relaxed charges are equal in energy, whatever barrier lies between them. A vertical level keeps the atoms of its first charge, and has no attraction between electron and hole. Each method's edges are its own highest filled and lowest empty levels of the same cell with nothing added. They can be tail states, and they and the film's own traps can lie on the miscoordinated atoms that a fast quench leaves. U is the level at which a charge gains an electron less that at which it loses one. It is given only at sites where every carrier is on or beside the defect, and the spin on the P changes in both steps with no bond between anions made or broken, so its mean needn't be the difference of the mean levels. A carrier counts as spread if under about half of it lies in a sphere of 15 atoms' volume. So small a cell can't hold a shallow, hydrogen-like state. A state with no unpaired electron is spin-restricted. Each method has its own state of each charge, which is the lowest that it found, except that one with a spread carrier has to be 0.7 eV lower to count, and one with a carrier trapped elsewhere 0.5 eV. Charges that weren't tried can be lower, as the film itself can trap further carriers. A bond is any contact within 0.45 Å of the covalent radii's sum that no third atom bridges at over 80°. Formation energies have the Fermi level at the method's own valence edge, and exchange atoms with black P and double hcp La. They leave out what the glass itself gained, where undoing the defect shows a gain. If the P held all the change, its formal valence would be the charge plus 3. An atom's spin or share is that in its Voronoi cell.", "charges_tried": ["+2", "+1", "0", "−1"], "site": "4 of 6", "place_angstrom": [10.56, 2.59, 7.92], "bonds_of_the_La_that_was_there_in_r2scan": "O at 2.25, O at 2.34, O at 2.51, O at 2.58, O at 2.59, O at 2.84, O at 2.99 Å", "the_host_cells_atoms_by_number_of_bonds_in_r2scan": {"La": {"5": 1, "6": 29, "7": 12}, "O": {"3": 2, "4": 48, "5": 13}}, "structure_before_relaxing_made_from_the_r2scan_host": {"lattice_angstrom": [[11.757, 0.444, 0.135], [0.454, 12.668, -0.64], [0.139, -0.635, 12.331]], "positions_angstrom": {"La1": [8.71, 5.43, 1.19], "La2": [9.55, 11.95, 7.87], "La3": [7.86, 2.36, 2.75], "La4": [1.95, 3.36, 6.98], "La5": [11.93, 8.4, 2.04], "La6": [4.25, 1.99, 0.21], "La7": [7.84, 1.66, 11.31], "La8": [10.74, 0.7, 5.07], "La9": [5.92, 7.7, 11.26], "La10": [7.96, 8.59, 8.49], "La11": [1.58, 0.22, 9.69], "La12": [5.89, 8.88, 5.01], "La13": [4.77, 3.44, 4.09], "La14": [8.48, 4.96, 9.33], "La15": [11.64, 6.86, 7.69], "La16": [9.58, 9.23, 5.08], "La17": [0.75, 4.05, 10.49], "La18": [1.77, 1.39, 3.23], "La19": [6.97, 2.6, 7.31], "La20": [8.02, 5.66, 5.15], "La21": [7.64, 12.29, 4.85], "La22": [10.27, 7.35, 11.23], "La23": [2.16, 4.77, 1.53], "La24": [5.25, -0.96, 9.1], "La25": [11.74, 10.65, 10.45], "La26": [5.3, 6.48, 2.18], "La27": [1.14, 10.42, 6.13], "La28": [3.4, 10.69, 11.77], "La29": [4.45, 4.34, 10.56], "La30": [5.99, 12.09, 1.92], "La31": [3.02, 10.23, 2.89], "La32": [3.41, 8.79, 8.27], "La33": [8.03, 10.83, 11.3], "La34": [2.44, 7.03, 4.78], "La35": [10.4, 11.67, 1.53], "La36": [8.1, 8.89, 1.88], "La37": [-0.41, 4.47, 4.18], "La38": [3.42, 0.09, 6.18], "La39": [2.16, 7.85, -0.99], "La40": [11.33, 1.46, 12.9], "La41": [5.42, 6.02, 7.64], "O42": [1.22, 5.28, 5.9], "O43": [2.26, 9.37, 10.19], "O44": [12.27, 3.6, 2.28], "O45": [11.42, 0.79, 2.72], "O46": [8.13, 8.54, 11.21], "O47": [9.83, 7.42, 1.35], "O48": [8.14, 11.16, 1.25], "O49": [3.04, 2.19, 5.17], "O50": [7.15, 7.37, 3.6], "O51": [9.23, 4.46, 3.45], "O52": [9.61, 6.99, 8.87], "O53": [2.68, 3.68, -0.59], "O54": [0.21, 11.49, 8.22], "O55": [11.57, 2.82, 5.55], "O56": [4.14, 5.89, 12.44], "O57": [7.67, 10.12, 3.98], "O58": [8.8, 4.18, 7.06], "O59": [11.78, 2.26, 10.63], "O60": [3.45, 11.12, 7.32], "O61": [9.78, 4.99, 11.3], "O62": [6.14, 4.03, 8.84], "O63": [3.19, -0.22, 2.12], "O64": [0.87, 6.11, 3.08], "O65": [4.05, 6.95, 9.64], "O66": [11.14, 9.86, 0.01], "O67": [1.39, 9.01, 4.0], "O68": [4.2, 7.62, 6.37], "O69": [7.09, 7.39, 6.56], "O70": [13.69, 14.31, 7.12], "O71": [5.5, 10.52, 0.1], "O72": [5.76, 9.51, 9.17], "O73": [6.49, 4.34, 2.66], "O74": [6.12, 1.35, 4.09], "O75": [7.22, -0.28, 10.12], "O76": [0.99, 5.61, 12.44], "O77": [6.4, 1.03, 0.96], "O78": [5.87, 2.76, 11.55], "O79": [8.88, 1.02, 6.71], "O80": [3.78, -0.25, 10.81], "O81": [12.29, 7.08, 9.96], "O82": [5.61, 0.5, 7.2], "O83": [6.84, 6.63, 9.42], "O84": [1.34, 8.31, 6.98], "O85": [6.98, 7.05, 0.62], "O86": [3.42, 2.74, 2.22], "O87": [8.81, 0.43, 3.86], "O88": [9.71, -0.54, 12.38], "O89": [10.12, 6.95, 5.48], "O90": [10.69, 11.2, 5.74], "O91": [6.01, 4.39, 5.95], "O92": [0.95, -0.69, 11.87], "O93": [3.63, 5.39, 3.43], "O94": [8.66, 2.35, 9.26], "O95": [4.29, 8.31, 3.43], "O96": [7.96, 10.53, 6.83], "O97": [9.0, 3.03, 0.78], "O98": [5.02, 11.23, 4.12], "O99": [2.27, 9.46, 0.83], "O100": [10.22, 9.7, 2.94], "O101": [9.67, 10.15, 9.38], "O102": [11.62, 4.51, 8.41], "O103": [2.73, 4.11, 9.02], "O104": [1.92, 11.98, 4.32], "P105": [10.56, 2.59, 7.92]}}, "gap_in_hse06_ev": 4.81, "gap_in_r2scan_ev": 3.78, "levels": [{"charges": "+2/+1", "above_valence_edge_in_hse06_ev": 3.82, "below_conduction_edge_in_hse06_ev": 0.99, "above_valence_edge_in_r2scan_ev": 3.48, "notes_on_hse06": ["Here a carrier lies mainly on the film's atoms beyond the defect's first neighbours at charge +1, in a trap that the film has anyway or that the defect made."]}, {"charges": "+1/0", "above_valence_edge_in_hse06_ev": 2.26, "below_conduction_edge_in_hse06_ev": 2.55, "above_valence_edge_in_r2scan_ev": 0.89, "notes_on_hse06": ["Here a carrier lies mainly on the film's atoms beyond the defect's first neighbours at charge +1, in a trap that the film has anyway or that the defect made."]}, {"charges": "0/−1", "above_valence_edge_in_hse06_ev": 4.11, "below_conduction_edge_in_hse06_ev": 0.7, "above_valence_edge_in_r2scan_ev": 3.32, "notes_on_hse06": ["Here a carrier lies mainly on the film's atoms beyond the defect's first neighbours at charge −1, in a trap that the film has anyway or that the defect made."]}, {"charges": "+2/0", "above_valence_edge_in_hse06_ev": 3.04, "below_conduction_edge_in_hse06_ev": 1.77, "above_valence_edge_in_r2scan_ev": 2.19}], "vertical_levels": [{"from_charge": "0", "to_charge": "+1", "above_valence_edge_in_hse06_ev": 0.24, "below_conduction_edge_in_hse06_ev": 4.57}], "gained_by_the_glass_itself_in_hse06_ev": 0.13, "gained_by_the_glass_itself_in_r2scan_ev": 0.21, "states_in_hse06": [{"charge": "+2", "unpaired_electrons": 0, "lowest_of_the_charges_tried_at_fermi_levels": "below 3.04 eV", "formation_energy_in_r2scan_ev": -1.87, "correction_included_in_hse06_ev": -0.16, "bonds_of_the_added_P": "O at 1.52, O at 1.54, O at 1.56, O at 1.56 Å", "unpaired_electrons_tried_in_either_method": [0], "starts": {"HSE06": 2, "r²SCAN": 13}, "largest_force_ev_per_angstrom": 0.036, "relaxed_positions_of_atoms_that_moved_over_0.15_angstrom": {"La1": [8.49, 5.45, 1.22], "La2": [9.66, 12.0, 8.1], "La3": [7.87, 2.44, 2.96], "La4": [1.6, 2.91, 6.93], "La5": [11.89, 8.24, 1.81], "La6": [4.5, 2.04, 0.2], "La7": [7.96, 1.7, 11.49], "La8": [10.87, 0.73, 5.16], "La11": [1.73, 0.84, 10.05], "La12": [5.73, 8.88, 5.07], "La13": [4.73, 3.57, 4.0], "La14": [8.13, 5.0, 9.44], "La15": [11.61, 7.02, 7.63], "La16": [10.62, 9.29, 5.04], "La17": [0.23, 4.11, 10.48], "La19": [6.61, 2.58, 6.9], "La20": [8.01, 5.97, 5.11], "La21": [7.8, 11.87, 4.97], "La22": [10.04, 7.46, 11.17], "La23": [2.09, 4.59, 1.44], "La25": [11.86, 10.76, 10.56], "La26": [5.15, 6.59, 2.06], "La27": [1.38, 10.98, 6.62], "La29": [4.24, 4.23, 10.41], "La31": [2.75, 10.16, 2.84], "La34": [2.32, 6.96, 4.67], "La36": [8.17, 8.86, 2.27], "La38": [3.71, 0.01, 6.07], "La39": [2.1, 7.79, -1.15], "La40": [11.3, 1.39, 13.18], "La41": [5.26, 5.99, 7.52], "O42": [1.11, 5.16, 6.07], "O45": [11.54, 0.59, 2.87], "O46": [8.01, 8.58, 10.88], "O48": [8.05, 11.05, 1.44], "O49": [3.18, 2.19, 5.28], "O50": [6.88, 7.32, 3.62], "O51": [9.14, 4.53, 3.58], "O52": [9.45, 6.82, 8.8], "O53": [2.91, 3.47, -0.55], "O54": [0.3, 11.69, 8.5], "O55": [11.96, 2.74, 5.21], "O56": [4.18, 5.93, 12.17], "O57": [8.18, 9.7, 4.54], "O58": [8.8, 3.94, 7.25], "O59": [11.83, 2.45, 11.28], "O60": [3.96, 10.69, 6.84], "O61": [9.47, 5.03, 11.27], "O62": [5.78, 3.89, 8.54], "O63": [3.18, -0.47, 2.31], "O64": [0.78, 5.97, 2.99], "O65": [3.73, 6.72, 9.37], "O67": [1.11, 8.76, 3.73], "O68": [4.01, 7.52, 6.26], "O69": [6.89, 7.42, 6.62], "O70": [14.25, 13.74, 7.2], "O71": [5.61, 10.84, -0.11], "O72": [5.64, 9.42, 9.08], "O73": [6.41, 4.42, 2.46], "O74": [6.25, 1.71, 4.52], "O75": [7.29, -0.22, 10.34], "O76": [1.03, 5.42, 12.29], "O77": [6.61, 1.19, 1.13], "O78": [6.04, 2.89, 11.41], "O79": [9.39, 1.54, 7.03], "O81": [12.09, 6.99, 9.92], "O83": [6.59, 6.59, 9.43], "O84": [0.89, 8.54, 6.77], "O85": [6.9, 7.35, 0.68], "O86": [3.5, 2.6, 2.22], "O87": [8.87, 0.39, 4.06], "O90": [10.8, 11.48, 5.95], "O91": [6.11, 4.55, 5.78], "O92": [1.07, -0.6, 11.97], "O93": [3.51, 5.42, 3.26], "O94": [8.85, 2.45, 9.24], "O95": [4.12, 8.38, 3.43], "O96": [7.83, 10.82, 7.22], "O97": [9.01, 3.11, 0.95], "O98": [5.67, 11.22, 4.06], "O100": [10.36, 9.7, 2.82], "O102": [11.03, 3.23, 8.19], "O103": [2.08, 3.47, 9.18], "O104": [1.97, 11.91, 4.45], "P105": [9.61, 2.78, 7.92]}}, {"charge": "+1", "unpaired_electrons": 1, "carriers": "some trapped elsewhere in the film", "formation_energy_in_r2scan_ev": 1.62, "correction_included_in_hse06_ev": -0.04, "bonds_of_the_added_P": "O at 1.53, O at 1.54, O at 1.54, O at 1.57 Å", "atoms_with_most_spin": [{"atom": "La16", "spin": 0.25, "from_the_added_atom_angstrom": 8.0, "bonds": "O at 2.31, O at 2.38, O at 2.42, O at 2.53, O at 2.64, O at 3.10 Å"}, {"atom": "La15", "spin": 0.2, "from_the_added_atom_angstrom": 4.9, "bonds": "O at 2.33, O at 2.34, O at 2.35, O at 2.40, O at 2.67 Å"}, {"atom": "La27", "spin": 0.11, "from_the_added_atom_angstrom": 6.2, "bonds": "O at 2.31, O at 2.36, O at 2.36, O at 2.49, O at 2.50 Å"}], "other_minima": [{"uncorrected_energy_over_this_in_hse06_ev": 0.77, "unpaired_electrons": 1, "carriers": "on or beside the defect"}], "unpaired_electrons_tried_in_either_method": [1], "starts": {"HSE06": 2, "r²SCAN": 21}, "largest_force_ev_per_angstrom": 0.012, "relaxed_positions_of_atoms_that_moved_over_0.15_angstrom": {"La1": [8.6, 5.3, 1.29], "La2": [9.66, 12.19, 7.94], "La3": [7.57, 2.31, 2.7], "La4": [2.17, 3.32, 6.8], "La7": [7.76, 2.0, 11.21], "La8": [10.42, 1.25, 5.41], "La9": [6.07, 7.83, 11.16], "La10": [8.17, 8.79, 8.38], "La11": [1.74, -0.04, 9.62], "La12": [5.88, 8.98, 4.89], "La13": [4.61, 3.42, 4.1], "La14": [8.48, 5.07, 8.78], "La15": [11.7, 7.13, 7.5], "La17": [1.52, 4.21, 10.24], "La18": [1.65, 1.33, 3.34], "La19": [6.41, 2.59, 7.33], "La20": [7.96, 5.89, 4.9], "La21": [7.63, 12.35, 5.0], "La22": [10.45, 7.12, 11.13], "La24": [5.44, -0.92, 9.18], "La25": [11.73, 10.71, 10.59], "La27": [0.8, 10.37, 5.91], "La29": [5.0, 4.49, 10.89], "La30": [5.96, 11.96, 2.02], "La32": [3.31, 8.92, 8.15], "La35": [10.24, 11.75, 2.0], "La36": [8.16, 8.82, 1.63], "La39": [2.21, 8.0, -1.05], "La40": [11.24, 1.33, 13.18], "La41": [5.04, 5.88, 7.76], "O43": [2.26, 9.53, 10.13], "O45": [11.29, 0.85, 2.97], "O46": [8.39, 8.5, 11.47], "O47": [9.89, 7.18, 1.1], "O49": [2.98, 2.0, 5.11], "O50": [7.1, 7.48, 3.35], "O53": [3.02, 3.85, -0.65], "O54": [0.33, 11.39, 8.14], "O55": [11.92, 2.95, 5.34], "O56": [4.24, 6.17, 12.34], "O58": [7.34, 4.74, 6.84], "O59": [11.8, 2.67, 10.98], "O60": [3.61, 11.17, 7.51], "O61": [9.64, 4.05, 10.88], "O62": [6.78, 3.41, 9.46], "O65": [4.15, 7.34, 9.62], "O66": [11.51, 9.41, -0.37], "O67": [1.28, 8.95, 3.9], "O68": [4.4, 7.59, 6.4], "O69": [7.66, 8.03, 6.16], "O70": [14.43, 14.51, 7.48], "O71": [5.44, 10.39, 0.26], "O72": [6.36, 9.71, 9.54], "O73": [6.52, 4.5, 3.05], "O74": [5.98, 1.36, 4.16], "O75": [7.32, 0.02, 10.22], "O76": [1.14, 5.5, 12.19], "O77": [6.31, 0.95, 1.08], "O78": [6.01, 3.01, 12.27], "O79": [8.43, 1.34, 6.86], "O81": [12.52, 6.82, 9.69], "O83": [6.83, 6.48, 9.29], "O84": [1.53, 8.31, 6.8], "O85": [6.98, 6.82, 0.48], "O87": [8.7, 0.69, 3.96], "O88": [9.87, -0.76, 12.76], "O89": [10.14, 6.76, 5.37], "O90": [10.45, 11.58, 5.5], "O91": [4.56, 3.96, 6.41], "O94": [9.8, 1.86, 9.69], "O96": [7.87, 10.9, 7.06], "O100": [10.17, 9.48, 2.79], "O101": [9.63, 10.42, 9.52], "O102": [11.15, 3.92, 8.91], "O103": [3.42, 4.49, 9.02], "O104": [1.89, 11.88, 4.47], "P105": [10.61, 3.1, 10.09]}}, {"charge": "0", "unpaired_electrons": 0, "carriers": "on or beside the defect", "lowest_of_the_charges_tried_at_fermi_levels": "above 3.04 eV and below 4.11 eV", "formation_energy_in_r2scan_ev": 2.51, "bonds_of_the_added_P": "O at 1.58, O at 1.60, O at 1.62 Å", "other_minima": [{"uncorrected_energy_over_this_in_hse06_ev": 0.26, "unpaired_electrons": 0}, {"uncorrected_energy_over_this_in_hse06_ev": 2.08, "unpaired_electrons": 0, "carriers": "some trapped elsewhere in the film"}], "unpaired_electrons_tried_in_either_method": [0, 2], "starts": {"HSE06": 3, "r²SCAN": 38}, "largest_force_ev_per_angstrom": 0.027, "relaxed_positions_of_atoms_that_moved_over_0.15_angstrom": {"La1": [8.8, 5.45, 1.07], "La2": [9.7, 12.06, 7.93], "La3": [7.69, 2.45, 2.76], "La4": [1.55, 3.19, 6.92], "La6": [4.04, 1.96, 0.31], "La7": [7.45, 1.93, 11.28], "La8": [10.43, 1.06, 5.45], "La11": [1.71, -0.09, 9.6], "La13": [4.54, 3.42, 4.27], "La14": [8.74, 4.91, 9.11], "La15": [12.09, 6.95, 8.0], "La17": [0.58, 3.94, 10.67], "La18": [1.57, 1.39, 3.3], "La19": [6.65, 2.56, 7.43], "La20": [7.98, 5.78, 4.9], "La25": [11.84, 10.47, 10.54], "La32": [3.57, 8.77, 8.22], "La33": [8.23, 10.97, 11.36], "La35": [10.33, 11.71, 1.79], "La37": [-0.44, 4.6, 4.07], "La40": [11.18, 1.29, 12.97], "La41": [5.63, 6.02, 7.57], "O43": [2.52, 9.38, 10.18], "O44": [12.19, 3.65, 2.06], "O49": [2.81, 2.12, 5.18], "O50": [7.01, 7.43, 3.49], "O52": [9.87, 6.94, 8.76], "O53": [2.56, 3.69, -0.77], "O54": [0.38, 11.17, 8.26], "O55": [11.73, 2.93, 5.32], "O57": [7.74, 10.06, 4.1], "O58": [7.77, 4.59, 6.97], "O59": [11.55, 2.03, 10.4], "O61": [9.94, 5.03, 11.25], "O62": [6.5, 3.48, 9.51], "O65": [4.2, 6.78, 9.58], "O66": [10.88, 9.93, 0.2], "O68": [4.33, 7.52, 6.34], "O69": [7.23, 7.58, 6.44], "O70": [14.57, 14.43, 7.47], "O71": [5.38, 10.36, 0.21], "O72": [5.87, 9.42, 9.05], "O73": [6.44, 4.43, 3.18], "O74": [5.96, 1.37, 4.11], "O75": [7.25, -0.11, 10.18], "O76": [0.99, 5.66, 12.29], "O77": [6.25, 1.06, 0.91], "O78": [5.58, 3.01, 12.1], "O79": [8.48, 1.05, 6.8], "O81": [12.19, 7.99, 10.12], "O83": [7.08, 6.54, 9.38], "O84": [1.54, 8.25, 6.91], "O86": [3.27, 2.76, 2.28], "O87": [8.74, 0.65, 3.97], "O88": [9.79, -0.6, 12.59], "O89": [9.99, 6.92, 5.05], "O90": [10.7, 11.39, 5.74], "O91": [4.97, 3.98, 6.59], "O94": [9.21, 2.25, 9.51], "O96": [8.11, 10.6, 6.95], "O97": [8.79, 3.05, 0.68], "O101": [9.69, 10.27, 9.5], "O102": [11.05, 3.71, 8.61], "O103": [1.65, 4.82, 8.96], "P105": [10.71, 2.21, 9.03]}}, {"charge": "−1", "unpaired_electrons": 1, "carriers": "some trapped elsewhere in the film", "lowest_of_the_charges_tried_at_fermi_levels": "above 4.11 eV", "formation_energy_in_r2scan_ev": 5.82, "correction_included_in_hse06_ev": 0.22, "bonds_of_the_added_P": "O at 1.58, O at 1.60, O at 1.62 Å", "atoms_with_most_spin": [{"atom": "La16", "spin": 0.27, "from_the_added_atom_angstrom": 6.7, "bonds": "O at 2.27, O at 2.33, O at 2.35, O at 2.61, O at 2.90, O at 2.93 Å"}, {"atom": "La15", "spin": 0.15, "from_the_added_atom_angstrom": 5.2, "bonds": "O at 2.33, O at 2.35, O at 2.36, O at 2.44, O at 2.50 Å"}, {"atom": "La10", "spin": 0.1, "from_the_added_atom_angstrom": 6.9, "bonds": "O at 2.42, O at 2.46, O at 2.48, O at 2.48, O at 2.50, O at 2.57, O at 2.84 Å"}], "other_minima": [{"uncorrected_energy_over_this_in_hse06_ev": 0.73, "unpaired_electrons": 1, "carriers": "on or beside the defect"}], "unpaired_electrons_tried_in_either_method": [1], "starts": {"HSE06": 3, "r²SCAN": 27}, "largest_force_ev_per_angstrom": 0.016, "relaxed_positions_of_atoms_that_moved_over_0.15_angstrom": {"La1": [8.81, 5.43, 1.07], "La2": [9.72, 12.03, 7.92], "La3": [7.72, 2.43, 2.75], "La4": [1.57, 3.23, 6.92], "La6": [4.08, 1.94, 0.31], "La7": [7.47, 1.94, 11.27], "La8": [10.43, 1.09, 5.47], "La9": [6.12, 7.7, 11.16], "La10": [8.24, 8.61, 8.45], "La11": [1.77, -0.12, 9.6], "La13": [4.57, 3.41, 4.26], "La14": [8.79, 4.89, 9.11], "La15": [12.09, 7.08, 7.95], "La17": [0.61, 3.93, 10.63], "La18": [1.6, 1.4, 3.3], "La19": [6.65, 2.58, 7.42], "La20": [7.99, 5.76, 4.85], "La24": [5.46, -1.03, 9.09], "La25": [11.87, 10.48, 10.56], "La27": [1.02, 10.31, 6.04], "La32": [3.65, 8.79, 8.22], "La33": [8.23, 10.98, 11.38], "La35": [10.36, 11.71, 1.81], "La37": [-0.41, 4.59, 4.04], "La40": [11.21, 1.28, 12.96], "La41": [5.72, 6.04, 7.56], "O43": [2.59, 9.39, 10.18], "O44": [12.22, 3.64, 2.05], "O49": [2.84, 2.12, 5.19], "O50": [7.04, 7.45, 3.46], "O52": [9.93, 6.88, 8.86], "O53": [2.57, 3.68, -0.79], "O54": [0.42, 11.16, 8.25], "O55": [11.78, 2.96, 5.3], "O58": [7.79, 4.61, 6.96], "O59": [11.58, 2.0, 10.39], "O60": [3.58, 11.04, 7.36], "O61": [9.95, 4.99, 11.27], "O62": [6.52, 3.51, 9.51], "O65": [4.28, 6.76, 9.6], "O66": [10.97, 9.92, 0.22], "O68": [4.45, 7.51, 6.33], "O69": [7.38, 7.65, 6.4], "O70": [14.54, 14.45, 7.47], "O71": [5.45, 10.37, 0.22], "O72": [5.99, 9.4, 9.12], "O73": [6.46, 4.45, 3.16], "O75": [7.29, -0.08, 10.18], "O76": [0.98, 5.67, 12.25], "O78": [5.59, 3.0, 12.08], "O79": [8.48, 1.11, 6.81], "O80": [3.9, -0.34, 10.85], "O81": [12.23, 8.04, 10.1], "O83": [7.16, 6.57, 9.36], "O84": [1.75, 8.24, 6.91], "O87": [8.76, 0.68, 3.97], "O88": [9.82, -0.6, 12.62], "O89": [9.98, 6.86, 4.91], "O90": [10.63, 11.48, 5.66], "O91": [4.99, 4.02, 6.57], "O94": [9.23, 2.26, 9.53], "O96": [7.96, 10.72, 7.01], "O97": [8.82, 3.03, 0.67], "O101": [9.68, 10.32, 9.57], "O102": [11.09, 3.66, 8.59], "O103": [1.67, 4.84, 8.95], "P105": [10.73, 2.17, 9.03]}}]}